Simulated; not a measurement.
{"step": "Si• + NH₃ → Si–NH₂ + H", "site": "a dangling bond on Si, backed by three C", "place": "0.7 Å into the 4H-SiC from interface 1, the Si face, (0001), of 4H-SiC under nitrided SiO₂", "stack": "nitrided SiO₂ on the polar faces of 4H-SiC", "series": ["a molecule that passivates one dangling bond and frees an H atom (at H183, a dangling bond on Si, backed by three C) in a stack of nitrided SiO₂ on the polar faces of 4H-SiC, by the molecule"], "model": "The clean cell has 283 atoms and is 11.1 × 11.1 Å in the plane. It repeats 15 Å of 4H-SiC and 12 Å of amorphous SiO₂, with no vacuum. In the plane the 4H-SiC has r²SCAN's lattice constant (a = 3.078 Å). The film is one small, fully bonded network of about 2.3 g/cm³, which stands in for the glass. It has five N atoms near interface 1, but its band edges and permittivity are taken as the pure oxide's. Interface 1 has six Si–O and five Si–N bonds to the film, with one C adatom on three Si. Interface 2 has three C–Si and three C–O bonds to the film, with eight threefold N atoms in place of C. The cell is one of 48 networks that were annealed by switching bonds under a model of springs, with three H atoms on chosen sorts of site. The learned potential PET-MAD relaxed the lowest, and r²SCAN chose among eight for a low energy, a clean gap, a small field in the channel and a usual density. The cell was aged until 47 anneals and pushes with PET-MAD proposed nothing that r²SCAN put 0.01 eV lower. r²SCAN then relaxed its atoms and its period. A real interface has many local structures, and this is only one.", "method": "Plane-wave PAW DFT in our DFT code, with waves that fade out about a cutoff of 510 eV and end at 561, the one k-point (¼, ¼, ¼) and 0.01 eV of Gaussian smearing. A model of springs sketched routes for this step, with its possible partners and the sides from which they meet. PET-MAD and another learned potential followed those, and proposed 5 routes. The meta-GGA r²SCAN took a single point at each one's top, and relaxed the ends of each, with all atoms free in a fixed lattice. It ran a climbing-image nudged elastic band of five inner images on 2 of them, and the one with about the lowest top is given, with a preference for the named bonds and for low ends. The screened hybrid HSE06 then relaxed that route's ends and band again. The values in the double range-separated hybrid HISS and the long-range corrected hybrid LC-ωPBE are single points on HSE06's structures. The values in r²SCAN+rVV10 and the GGA RPBE are single points on r²SCAN's structures. The periodic images of each stage's fitted dipole are removed by this study's own model of layered dielectrics. Every functional's start, top and end were solved with a search for lower electronic states. This is one step at one site of one model, and another mechanism can be lower. The energies have no vibrations, tunnelling or temperature.", "known_errors": "Against 10 measured activation energies of H₂'s reaction with dangling bonds and of the H's loss, with zero-point terms, HSE06 was 0.35 eV off on average (16% of their size). That missed our marks, but beat predicting no change between like cases. The others' mean misses were: HISS 0.36 eV (17%), r²SCAN 0.39 eV (18%). At the Si and Ge of a channel, its barriers counted from H₂ in the gas were on average 0.33 eV too low (21%), and its energies to free an H atom 0.48 eV too high (18%). Some of the measured barriers count from H₂ dissolved in the oxide, which could move that first error by 0.1 eV (6%) either way. Those are all in Si, SiGe, SiC or SiO₂, and no other material's, passivant's or step's energy was checked. In 162 cases drawn at random, a wider search from another seed found a top over 0.1 eV lower in r²SCAN for 11, by up to 1.05 eV (65% of its barrier). In 124 cases, VASP's r²SCAN barrier on the same structures differed by 0.01 eV on average (0.9%). A site alone was relaxed once from the clean stack's structure, with no search for lower forms. ", "notes": ["In HSE06 and r²SCAN the step between the relaxed ends differs from its name, as Si177–N284 is bonded at both ends.", "In HSE06, HISS, LC-ωPBE, r²SCAN, r²SCAN+rVV10 and RPBE the start has an electron in the stack's own bands, or on atoms further from the site. Its energy then may depend on this thin cell, so no barrier or reaction energy uses it."], "conventions": "The reaction energy is the end's less the start's. Each is this route's own local minimum, with the reactants or the products side by side, and their lowest form can lie well under it. Atoms keep their numbers in the clean stack, but for added ones and the site's own H, which follow those, and z runs across the layers. Each near atom is given in one periodic image, so a bond may cross the cell's edge. An IAO charge is an atom's charge in our DFT code's intrinsic atomic orbitals.", "bonds_in_HSE06": {"broken": ["N284–H287"]}, "reverse_barrier_eV": {"HSE06": 0.29, "HISS": 0.5, "LC-ωPBE": 0.53, "r²SCAN": 0.3, "r²SCAN+rVV10": 0.3, "RPBE": 0.03}, "eV over the neutral dangling bond alone and NH₃ in the gas": {"top": {"HSE06": 1.04, "HISS": 1.08, "LC-ωPBE": 1.07, "r²SCAN": 0.71, "r²SCAN+rVV10": 0.41, "RPBE": 1.44}, "end": {"HSE06": 0.74, "HISS": 0.59, "LC-ωPBE": 0.55, "r²SCAN": 0.41, "r²SCAN+rVV10": 0.11, "RPBE": 1.41}}, "paths": {"HSE06": {"distance_along_it_angstrom": [0.0, 0.93, 1.61, 2.17, 2.65, 3.23, 3.77], "uncorrected_energy_eV": [0.0, 0.12, 1.38, 1.27, 1.17, 1.12, 1.09], "lengths_angstrom": {"Si177–N284": [1.88, 1.89, 1.78, 1.7, 1.7, 1.7, 1.7], "N284–H287": [1.03, 1.02, 1.46, 2.03, 2.3, 2.45, 2.6]}}, "r²SCAN": {"distance_along_it_angstrom": [0.0, 0.61, 1.18, 1.72, 2.42, 3.06, 3.78], "uncorrected_energy_eV": [0.0, 0.06, 0.19, 1.27, 1.1, 1.01, 0.97], "lengths_angstrom": {"Si177–N284": [1.88, 1.89, 1.91, 1.78, 1.7, 1.71, 1.71], "N284–H287": [1.03, 1.03, 1.02, 1.46, 2.15, 2.39, 2.58]}}}, "hydrogen's_vibrations_in_r²SCAN": {"moving_atoms_with_all_others_held": ["H287"], "harmonic_modes_per_cm": {"start": [1165, 1210, 3138], "top": ["689i", 908, 952], "end": [327, 491, 602]}, "zero_point_energy_to_add_eV": {"barrier": {"H": -0.226, "D": -0.16}, "reverse_barrier": {"H": 0.027, "D": 0.019}, "reaction_energy": {"H": -0.254, "D": -0.18}}}, "rates": {"about": "Estimates as (kT/h) exp(−barrier/kT), with any zero-point term above, and with no entropy or tunnelling. They are for atoms that already lie as at that end, so the supply of a reactant isn't in them. A barrier under 0.15 eV has none, nor has a path with no top between its ends, or an end that is held or that lies over a dip. The isotope ratio is from the harmonic partition functions of the modes above. An error of 0.1 eV is a factor of 18 at 125 °C, and of 6 at 400 °C.", "reverse at 125 °C": {"log10_per_second": {"HSE06": 8.9, "HISS": 6.2, "LC-ωPBE": 5.9, "r²SCAN": 8.8, "r²SCAN+rVV10": 8.8}, "spread_in_decades": 3.0, "rate_over_that_with_D_for_every_moving_H": 1.1}, "reverse at 400 °C": {"log10_per_second": {"HSE06": 10.8, "HISS": 9.2, "LC-ωPBE": 9.0, "r²SCAN": 10.7, "r²SCAN+rVV10": 10.7}, "spread_in_decades": 1.8, "rate_over_that_with_D_for_every_moving_H": 1.3}}, "electrons_in_HSE06": {"gap of 4H-SiC, eV": 3.13, "start": {"iao_charges": {"N284": -0.69, "H285": 0.35, "H286": 0.34, "H287": 0.34, "Si177": 1.16}, "hirshfeld_spins": {"Si166": 0.04, "Si168": 0.03, "Si167": 0.02, "Si136": 0.02}}, "top": {"iao_charges": {"N284": -0.78, "H285": 0.33, "H286": 0.31, "H287": 0.02, "Si177": 1.16}, "hirshfeld_spins": {"H287": 0.29, "N284": 0.15, "Si199": 0.15, "N188": 0.06}, "localised orbitals over the valence edge of 4H-SiC": [{"eV": 2.22, "spin": "up", "filling": 1.0, "largest_shares": {"H287": 0.37, "N284": 0.15, "N188": 0.07, "Si199": 0.06}}]}, "end": {"iao_charges": {"N284": -0.92, "H285": 0.32, "H286": 0.28, "H287": 0.01, "Si177": 1.19}, "hirshfeld_spins": {"H287": 0.66}, "localised orbitals over the valence edge of 4H-SiC": [{"eV": 4.06, "spin": "down", "filling": 0.0, "largest_shares": {"H287": 0.27}}]}}, "ends_in_HSE06": {"start": [{"atom": "N284", "bonds_angstrom": {"H285": 1.019, "H286": 1.023, "H287": 1.03, "Si177": 1.876}, "bond_angles_degrees": [106.6, 107.5, 109.2, 109.5, 111.1, 112.7]}, {"atom": "H285", "bonds_angstrom": {"N284": 1.019}}, {"atom": "H286", "bonds_angstrom": {"N284": 1.023}}, {"atom": "H287", "bonds_angstrom": {"N284": 1.03}}, {"atom": "Si177", "bonds_angstrom": {"C161": 1.858, "C163": 1.862, "C164": 1.865, "N284": 1.876}, "bond_angles_degrees": [101.2, 103.0, 111.1, 112.4, 113.0, 115.4]}], "end": [{"atom": "N284", "bonds_angstrom": {"H286": 1.009, "H285": 1.009, "Si177": 1.701}, "bond_angles_degrees": [110.3, 117.7, 120.0]}, {"atom": "H285", "bonds_angstrom": {"N284": 1.009}}, {"atom": "H286", "bonds_angstrom": {"N284": 1.009}}, {"atom": "H287", "bonds_angstrom": {}}, {"atom": "Si177", "bonds_angstrom": {"N284": 1.701, "C161": 1.888, "C163": 1.899, "C164": 1.909}, "bond_angles_degrees": [101.8, 107.3, 110.2, 111.7, 112.0, 113.9]}]}, "near_atoms_in_HSE06_angstrom": {"start": {"H287": [-0.8, -0.39, -0.44], "N284": [-0.34, -1.28, -0.67], "H286": [0.58, -1.29, -0.23], "H285": [-0.92, -2.02, -0.26], "Si199": [0.62, 2.15, -0.22], "N188": [-1.0, 1.76, -0.71], "O251": [1.64, 1.01, -0.82], "O266": [0.61, 2.25, 1.36], "Si177": [-0.2, -1.43, -2.54], "C164": [0.24, 0.3, -3.06], "Si169": [-1.06, 1.55, -2.48], "O272": [-0.82, 0.6, 2.89], "O263": [-0.88, -2.06, 2.29], "O273": [2.92, -0.04, 1.43], "Si201": [0.34, 1.75, 2.86], "N186": [2.63, -1.94, -0.71], "O226": [1.36, -2.96, 1.35], "O255": [-3.36, -0.8, -0.86], "Si214": [-1.32, -0.89, 3.34], "O258": [1.72, 1.11, 3.36], "Si193": [0.04, -3.4, 2.15], "C161": [-1.91, -2.0, -2.99], "Si210": [2.16, -3.43, 0.04], "Si174": [-3.2, -0.73, -2.5], "C163": [1.11, -2.64, -3.07], "Si179": [2.81, -2.13, -2.44], "O232": [1.09, -4.25, -0.85], "O241": [-2.26, -4.01, -0.69], "O261": [-0.73, -4.55, 1.32], "Si149": [0.25, 0.29, -4.96], "Si173": [-2.32, -3.77, -2.35], "Si146": [-1.89, -1.96, -4.93], "Si148": [1.12, -2.66, -4.96]}, "top, those over 0.1 Å from the start": {"H287": [0.0, 0.0, 0.0], "H286": [0.39, -1.76, -0.11], "H285": [-1.22, -1.47, -0.28], "Si199": [0.6, 1.96, -0.18], "O251": [1.81, 1.01, -0.85], "Si177": [-0.19, -1.43, -2.43]}, "end, those over 0.1 Å from the start": {"H287": [0.74, -0.4, 1.31], "N284": [-0.36, -1.56, -0.74], "H286": [0.35, -1.16, -0.14], "H285": [-1.28, -1.41, -0.34], "Si177": [-0.2, -1.46, -2.43], "O241": [-2.36, -4.06, -0.71]}}, "other_routes_in_r²SCAN": ["Its top lies 0.16 eV over the given one's, and in it Si177–N284 doesn't change as named."], "in_a_second_code_eV": {"about": "r²SCAN single points on the same structures, over the start and uncorrected.", "VASP 6.6.1": {"top": 1.26, "end": 0.97}, "our DFT code": {"top": 1.27, "end": 0.97}}, "run_times": ["r²SCAN relaxation in our DFT code (283 atoms): 42 s on 16 vCPUs (AMD EPYC).", "r²SCAN single point with a search for lower states in our DFT code, 5 runs (282 to 286 atoms): 96 to 314 s each on 16 vCPUs (AMD EPYC, Intel Xeon).", "searches for saddles and their ends with a learned potential, and not DFT (286 atoms): 99 s on one shared H100.", "r²SCAN single point in our DFT code, 5 runs (286 atoms): 116 to 178 s each on 16 vCPUs (AMD EPYC 9755, Intel Xeon).", "r²SCAN relaxation of a reaction's end in our DFT code, 11 runs (282 to 286 atoms): 91 to 542 s each on 16 vCPUs (AMD EPYC, AMD EPYC 9755, Intel Xeon).", "search of the reaction's routes with the learned potential PET-MAD (286 atoms): 942 s on 16 vCPUs (Intel Xeon).", "r²SCAN elastic band in our DFT code, 2 runs (286 atoms): 1,917 to 1,919 s each on 16 vCPUs (AMD EPYC).", "HSE06 relaxation in our DFT code (283 atoms): 272 s on 16 vCPUs (AMD EPYC).", "HSE06 single point with a search for lower states in our DFT code, 4 runs (283 to 286 atoms): 34 to 36 s each on one H100.", "HSE06 relaxation of a reaction's end in our DFT code (286 atoms): 20 s on one H100.", "HSE06 relaxation of a reaction's end in our DFT code (286 atoms): 585 s on 16 vCPUs (Intel Xeon).", "HSE06 elastic band in our DFT code (286 atoms): 7,083 s on 32 vCPUs (AMD EPYC).", "HSE06 relaxation of a reaction's end in our DFT code (282 atoms): 18 s on one H200.", "HSE06 single point with a search for lower states in our DFT code (282 atoms): 27 s on one H200.", "HISS single point with a search for lower states in our DFT code, 3 runs (286 atoms): 46 to 48 s each on one H100.", "HISS single point with a search for lower states in our DFT code, 2 runs (282 to 283 atoms): 48 to 56 s each on one H200.", "RPBE single point with a search for lower states in our DFT code, 5 runs (282 to 286 atoms): 116 to 388 s each on 16 vCPUs (AMD EPYC, Intel Xeon).", "r²SCAN+rVV10 single point with a search for lower states in our DFT code, 5 runs (282 to 286 atoms): 126 to 721 s each on 16 vCPUs (AMD EPYC, Intel Xeon).", "LC-ωPBE single point with a search for lower states in our DFT code, 3 runs (286 atoms): 67 to 118 s each on one H100.", "LC-ωPBE single point with a search for lower states in our DFT code, 2 runs (282 to 283 atoms): 71 to 79 s each on one H200.", "r²SCAN displacements of hydrogen in our DFT code, 3 runs (286 atoms): 328 to 866 s each on 16 vCPUs (AMD EPYC, Intel Xeon)."]}